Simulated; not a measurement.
{"material": "amorphous Si₇₆N₂₄ at 2.488 g/cm³", "nominal_atomic_percent": {"N": 24.0, "Si": 76.0}, "how_its_cells_were_made": "Learned potentials (NEPs) cooled 6 melts of about 100 atoms (starting temperature 2900 to 3400 K) at 5 to 22 K/ps, at the stated density. Of several coolings of each, the amorphous one of lowest energy was annealed by the learned potential PET-MAD. The amorphous ones were 6 from NEP89. VASP, in r²SCAN+rVV10 without spin, then relaxed each glass's atoms at 0 K. Springs hindered gas molecules from forming while it was hot. The density is an input. So fast a quench leaves far more dangling bonds than a real film has, and the composition may really crystallise or unmix.", "cell": "Number 2 of 6. One cell's values scatter about the glass's.", "atoms_in_the_cell": {"N": 24, "Si": 76}, "structure": {"method": "A learned potential's quench, last relaxed in r²SCAN+rVV10 by our DFT code.", "cubic_cell_side_angstrom": 11.814, "positions_angstrom": {"N": [[10.69, 10.25, 6.38], [4.89, 10.33, 3.34], [3.41, 8.34, 4.7], [9.32, 6.24, 2.45], [7.95, 10.13, 6.45], [7.79, 5.95, 4.77], [5.01, 6.2, 5.57], [3.25, 5.71, 3.48], [9.28, 0.62, 5.25], [1.88, 10.54, 3.76], [6.54, 0.87, 2.56], [6.37, 8.48, 4.89], [10.98, 2.85, 4.5], [7.24, 7.42, 7.23], [10.71, 10.61, 3.64], [5.22, 7.53, 2.62], [8.09, 2.99, 4.03], [9.31, 8.33, 4.67], [0.42, 8.39, 4.86], [10.87, 5.9, 4.69], [1.8, 9.95, 6.63], [7.84, 10.53, 3.66], [1.94, 6.14, 5.74], [6.05, 4.78, 2.72]], "Si": [[9.27, 11.3, 6.61], [5.85, 4.58, 11.07], [0.77, 10.0, 9.44], [0.49, 1.7, 4.78], [2.28, 4.78, 6.83], [9.87, 0.86, 0.19], [4.31, 3.62, 9.66], [8.14, 7.17, 10.56], [6.59, 6.95, 5.67], [5.4, 4.45, 5.76], [10.64, 1.68, 9.97], [9.04, 1.04, 8.4], [4.83, 10.35, 11.01], [7.03, 4.44, 4.17], [3.61, 3.04, 5.89], [9.37, 2.4, 5.12], [2.93, 9.7, 0.58], [8.91, 9.13, 9.55], [3.39, 5.5, 8.72], [9.8, 5.07, 8.05], [0.3, 10.77, 7.23], [0.4, 11.53, 3.45], [1.95, 9.31, 5.01], [4.65, 5.87, 2.46], [7.84, 9.35, 4.89], [0.3, 6.79, 5.58], [7.78, 6.16, 8.38], [7.32, 9.12, 7.76], [1.9, 1.91, 0.49], [1.1, 4.89, 8.85], [2.49, 7.52, 11.56], [3.08, 1.76, 10.26], [6.81, 4.17, 7.58], [8.78, 7.38, 1.26], [1.68, 4.21, 0.79], [11.56, 6.5, 7.8], [9.31, 6.63, 4.19], [0.73, 1.25, 7.07], [8.67, 3.03, 1.04], [0.04, 7.29, 11.3], [3.32, 1.26, 2.21], [2.75, 10.21, 8.12], [9.22, 11.63, 3.7], [2.86, 0.74, 8.09], [8.91, 10.44, 11.51], [4.92, 9.44, 8.76], [8.03, 1.71, 2.79], [3.28, 10.78, 2.68], [4.04, 7.5, 9.76], [10.16, 4.01, 10.07], [11.12, 8.21, 9.28], [10.76, 9.32, 4.86], [5.63, 2.35, 8.27], [0.16, 0.53, 1.18], [11.41, 5.05, 11.79], [0.7, 10.4, 0.03], [7.1, 1.32, 9.74], [6.43, 7.8, 1.35], [10.58, 8.95, 0.68], [8.89, 3.12, 7.21], [5.43, 1.64, 1.43], [6.34, 3.77, 1.34], [6.43, 10.97, 2.7], [4.65, 1.06, 6.59], [5.2, 0.79, 11.06], [5.9, 6.88, 11.11], [11.38, 4.45, 3.81], [3.4, 6.61, 4.94], [10.1, 4.76, 1.89], [3.62, 5.49, 0.39], [6.71, 9.99, 0.59], [1.9, 4.59, 3.11], [4.95, 8.7, 3.9], [2.51, 2.53, 3.95], [0.79, 2.52, 9.03], [7.91, 3.33, 10.64]]}}, "density": {"method": "It's an input.", "g_per_cm3": 2.49}, "pressure": {"method": "The static pressure at that density, in r²SCAN+rVV10 by our DFT code.", "known_error": "It was within 1.5 GPa of VASP's in 19 films. It depends on the quench, and isn't a prediction of a deposited film's stress.", "gpa": -1.6}, "thermal_conductivity": {"method": "Calculated by the harmonic theory of Allen and Feldman, in r²SCAN+rVV10 without spin, by our plane-wave PAW DFT code. That relaxed the cell's atoms again at its volume, to 0.003 eV/Å, and found its force constants by perturbation theory, at 500 eV and the k-point (¼, ¼, ¼). They were interpolated to 4×4×4 wavevectors. The long-ranged forces of the Born charges are left out in this cell, where the filled and empty levels at that k-point, which may be a defect's, lie within 0.5 eV, and the levels there are smeared by 0.05 eV. A mode's diffusivity sums its couplings to the others by the heat flux, and we gave that sum's delta function a Gaussian's standard deviation of 1.3 meV, which is four spacings of the lower half of the modes. The modes have Bose–Einstein statistics, and the structure is frozen at every temperature. Anharmonicity, the long free paths of sound waves, any electrons' heat and a film's interfaces are left out.", "known_error": "It failed its check, and can read far too low. For 17 films of silicon nitride, silicon and carbon at room temperature, it gave a median 0.7 of the measured value, and 0.4 to 1.0 for eight in ten. It told them apart no better than one constant does. Hydrogenated silicon came out at a third of the measured value, and a bulk diamond-like carbon at under a tenth. Three carbon films read 0.8 to 1.5 at room temperature, and 0.4 to 0.9 at 100 K.", "cautions": ["Some of these results are doubtful; see the notes after them."], "at_300_k_w_per_m_k": 0.783, "along_x_y_and_z_at_300_k_w_per_m_k": [0.933, 0.782, 0.635], "by_temperature_w_per_m_k": {"100 K": 0.409, "150 K": 0.572, "200 K": 0.675, "250 K": 0.74, "300 K": 0.783, "400 K": 0.834, "500 K": 0.861, "600 K": 0.877}, "notes_on_the_results": {"cautions": ["In this cell, halving or doubling the Gaussian changes the value at 100 K by 17%."]}}, "run_times": ["r²SCAN+rVV10 relaxation, perturbation theory and Allen–Feldman sums in our DFT code (100 atoms): 616 s on 16 vCPUs (AMD EPYC)."]}